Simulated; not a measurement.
{"formula": "SbSe", "space_group": "P-3m1", "property": "Mössbauer parameters", "of": {"nucleus": "121Sb"}, "method": {"name": "r²SCAN+rVV10", "program": "dft", "known_error": "These runs use's own PAW data, which differ from the ground state's."}, "notes": ["The parameters are for atoms at rest. Velocities are for the γ ray of 37.13 keV. The coupling is eQVzz, for the ground level's tabulated quadrupole moment Q of −543 mb (Stone, IAEA, INDC(NDS)-0833, 2021). A site's number counts its element's sites in the structure's order.", "Spin–orbit coupling is left out, which can move the gradients at and beside Sb. In our tests it moved some heavy elements' by next to nothing, and Bi's in Bi₂Se₃ by over half."], "caution": "Some of these results are doubtful; see the notes after them.", "structure": {"cell": {"a": 4.076, "c": 23.393}, "sites": [["Sb", "2c", 0, 0, 0.1244], ["Sb", "2d", "1/3", "2/3", 0.2826], ["Sb", "2d", "1/3", "2/3", 0.5345], ["Se", "2c", 0, 0, 0.3483], ["Se", "2d", "1/3", "2/3", 0.0596], ["Se", "2d", "1/3", "2/3", 0.796]], "relaxed_in": "r²SCAN+rVV10", "starting_structure": "a calculated one, made by putting other elements into a structure from the Materials Project or the Crystallography Open Database and relaxing it with the learned potential PET-OMat"}, "values": {"sites": {"Sb1": {"isomer_shift_mm_per_s": -7.19, "quadrupole_coupling_mm_per_s": 0.83, "Vzz_1e21_V_per_m2": -1.9, "asymmetry": 0, "Vzz_axis": "along c"}, "Sb2": {"isomer_shift_mm_per_s": -7.17, "quadrupole_coupling_mm_per_s": 0.65, "Vzz_1e21_V_per_m2": -1.47, "asymmetry": 0, "Vzz_axis": "along c"}, "Sb3": {"isomer_shift_mm_per_s": -2.76, "quadrupole_coupling_mm_per_s": 2.46, "Vzz_1e21_V_per_m2": -5.62, "asymmetry": 0, "Vzz_axis": "along c"}}, "mean_isomer_shift_mm_per_s": -5.71}, "ground_state": {"method": "r²SCAN+rVV10", "program": "dft", "energy_above_hull_meV_per_atom": 22, "magnetic_order": "none"}, "notes_on_the_results": {"notes": ["At Sb2, a coarser mesh of k-points changes the quadrupole coupling by 0.04 mm/s.", "By Löwdin's projections in the DFT code, Sb1's valence shell holds 1.93 s and 2.48 p electrons, of which the p orbital along the axis of Vzz holds 0.84 electrons, and the two across it 0.82 each on average; Sb2's valence shell holds 1.93 s and 2.50 p electrons, of which the p orbital along the axis of Vzz holds 0.84 electrons, and the two across it 0.83 each on average; Sb3's valence shell holds 1.81 s and 3.13 p electrons, of which the p orbital along the axis of Vzz holds 1.12 electrons, and the two across it 1.01 each on average. These counts move charge from anions to cations, so they compare only between sites with like neighbours, and to about 0.03 electron. In our tests an imbalance of under 0.2 electron followed the gradient poorly. In a few test crystals an s electron was worth about −19 mm/s of shift, and a p electron +1.", "The isomer shift is against InSb, from the density at the nucleus by a straight line that is fitted to the measured shifts of 16 sites. How well it ranks similar crystals hasn't been tested.", "The remaining notes are on the crystal's structure and ground state.", "Learned potentials relaxed some other structures of this formula and put them higher, and DFT didn't calculate them, so one may still be lower.", "The ground state's bands, in r²SCAN+rVV10, touch or overlap only slightly, and that functional can close a real gap."]}, "run_times": {"this_property": ["r²SCAN+rVV10 single point with electric field gradients (12 atoms, 729 k-points): 93 s on 4 vCPUs (Intel Xeon).", "r²SCAN+rVV10 single point with electric field gradients on a coarser k-mesh as a check (12 atoms, 288 k-points): 42 s on 4 vCPUs (Intel Xeon).", "r²SCAN+rVV10 single point (12 atoms, 144 k-points): 36 s on 4 vCPUs (AMD EPYC).", "Together these used 11 vCPU-minutes."]}}